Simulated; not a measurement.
{"material": "amorphous SiO₂/largely crystalline HfO₂ with an oxide layer of 50% Ba and 50% Te", "family": "dipole layers between amorphous silica and largely crystalline hafnia", "design": {"dopant": "Te", "codopant": "Ba", "share": 50}, "added_cations_1e14_per_cm2": {"Ba": 3.63, "Te": 3.63}, "method": "Learned potentials made this structure. NEP89 quenched the two films, and PET-MAD relaxed them, and then, with every mass set to 25 u, melted the middle of the stack at 5000 K, held it at 3200 K for 4.5 ps, cooled it to 1400 K in 9 ps and then to 100 K, and relaxed it. r²SCAN at 500 eV (PAW, Γ point, dipole correction) then relaxed it for up to 12 steps, towards 0.12 eV/Å. Atoms tagged 0 stayed where the potentials put them, and those tagged 2 moved as one body. The undoped stacks' and crystalline oxides' values were calculated beforehand in the DFT code, with the same PAW files. A threshold shift is the vacuum step of a blank, which is the same stack with a layer of HfO₂, less this stack's.", "check_against_measurements": "This method missed its check: for six elements, differences between mean shifts were 0.32 V off, where 0.25 was allowed and predicting no change gives 0.44. That supports a large change's direction, and not its size. The other quantities are unchecked. No measured shift was compared for Ba. No measured shift was compared for Te.", "limits": "There is no silicon channel, gate metal or fixed charge, and the layer was put at the interface by hand. The potentials have no explicit long-range electrostatics. PET-MAD's energies favour large dipoles more than r²SCAN's do, so it probably exaggerates differences between layers. The slab's free faces can set its gap. The melt's height is fixed by an assumed volume for each oxide, which the added thickness mostly repeats.", "note": "This is one small glass. Its step scatters from glass to glass by 0.6 to 1.2 V, depending on the layer, so only the mean of many is a prediction. A state's shares are as the DFT code divides it among the atoms, and another division would give other shares.", "zero_of_the_shifts": "The blank only adds HfO₂ to HfO₂, which should shift nothing, yet its vacuum step lies 0.26 ± 0.05 V from that of the stack with no layer, for an unknown cause. So the zero of these shifts is unsure by about that much, and those from the blank were mostly more negative than the measured ones.", "threshold_shift_of_all_cells_V": {"mean": -1.042, "standard_error": 0.08, "cells": 127, "mean_from_the_stack_with_no_layer": -0.766}, "r2SCAN": {"vacuum_step_hafnia_less_silica_eV": -0.734, "slab_gap_eV": 3.559, "highest_filled_state_shares": {"O": 0.75, "Si": 0.0, "Hf": 0.03, "Ba": 0.01, "Te": 0.21}, "lowest_empty_state_shares": {"O": 0.49, "Si": 0.01, "Hf": 0.02, "Ba": 0.03, "Te": 0.45}, "threshold_shift_V": -0.631, "largest_force_left_eV_per_angstrom": 0.182, "dopants": {"Ba": {"effective_coordination_number": 6.22, "oxygen_bond_angstrom": 2.769, "share_of_its_oxygens_on_Si": 0.43, "share_of_its_oxygens_on_Hf": 0.43}, "Te": {"effective_coordination_number": 2.93, "oxygen_bond_angstrom": 1.895, "share_of_its_oxygens_on_Si": 0.09, "share_of_its_oxygens_on_Hf": 0.45}}, "Si_O_Si_bridges": 46, "oxygens_on_one_Si": 5, "O_O_bonds": 0}, "structure_from_the_learned_potentials": {"cell_angstrom": [10.5, 10.5, 30.0], "elements": "O O O O O Si Si O Si Si Si Si O O O O O O Si O O O Si O Si Si O Si Si O O O O O O Si O O O O Si O O O O Si Si Si O O O Si Si Si O O O O O O O Si O O O Si O O Si Si O O Hf O O O Hf Hf O O O O Hf O O Hf O O Hf O Hf O O O Hf O O O O O Hf Hf O O O O O O O Hf O O O O O O O Hf Hf Hf Hf O O O O O Hf O O Hf Hf O O Hf Hf O O Hf Hf O Hf Hf O O O Ba O Te O Te O O O Ba O O Te O Ba O O Te O Ba", "tags": "00011101110100101100001110110011101000110001010010101100001001111000111112211211212111211122221112222112222221121112112221112222221211211211122111111111111111111111", "positions_angstrom": [[0.65, 7.372, 8.715], [7.923, 1.244, 8.944], [8.606, 9.774, 5.931], [4.962, 6.861, 12.856], [2.968, 0.191, 11.075], [7.618, 6.958, 10.099], [7.054, 9.508, 6.373], [6.273, 7.608, 10.663], [7.863, 2.841, 9.262], [4.874, 7.737, 11.477], [3.577, 5.791, 7.306], [0.88, 1.456, 12.962], [9.646, 9.429, 8.238], [1.666, 3.479, 5.379], [8.969, 7.891, 10.271], [0.365, 2.667, 7.477], [3.449, 4.732, 13.544], [0.784, 4.703, 13.651], [6.63, 6.561, 7.109], [2.725, 1.775, 7.0], [2.504, 6.864, 6.706], [7.392, 6.573, 8.553], [2.106, 4.198, 12.793], [0.552, 1.185, 11.375], [7.997, 4.247, 11.723], [6.426, 0.661, 8.681], [5.617, 0.352, 10.036], [9.943, 3.834, 14.094], [10.016, 9.482, 6.67], [9.395, 3.806, 5.606], [8.686, 3.256, 10.613], [6.5, 3.703, 12.126], [4.43, 2.152, 11.299], [0.58, 0.2, 6.487], [8.758, 4.384, 13.126], [1.262, 1.297, 7.49], [8.175, 3.65, 7.919], [7.003, 2.709, 5.68], [6.314, 3.175, 9.63], [3.582, 7.093, 10.684], [0.353, 3.848, 6.33], [1.536, 0.612, 8.919], [5.041, 6.431, 7.397], [5.54, 0.737, 12.866], [3.737, 4.37, 6.56], [4.623, 0.421, 11.373], [5.783, 1.675, 5.989], [3.136, 2.977, 5.995], [7.947, 5.688, 11.03], [4.432, 2.27, 5.262], [2.085, 2.588, 12.895], [7.929, 3.869, 6.332], [3.235, 5.54, 10.32], [1.497, 0.223, 10.472], [6.676, 9.743, 7.946], [6.801, 7.912, 6.204], [5.627, 1.62, 7.623], [6.175, 0.134, 5.547], [4.713, 9.267, 11.793], [0.434, 5.36, 6.947], [0.163, 8.031, 6.254], [10.223, 8.498, 9.422], [0.682, 9.252, 10.525], [2.063, 4.925, 11.312], [7.551, 0.956, 14.772], [0.928, 6.899, 7.16], [2.892, 5.455, 8.737], [7.207, 5.324, 6.222], [5.388, 3.359, 10.94], [3.88, 6.297, 13.948], [4.566, 4.709, 10.66], [2.52, 7.118, 14.153], [10.403, 2.795, 19.536], [1.526, 0.192, 22.725], [10.271, 8.297, 24.735], [6.842, 6.567, 21.067], [6.693, 7.692, 19.169], [3.274, 1.609, 23.209], [3.421, 8.091, 17.273], [10.292, 1.465, 21.146], [6.775, 0.239, 24.68], [3.825, 0.465, 16.565], [10.272, 6.857, 23.212], [0.466, 8.93, 17.041], [1.61, 6.913, 18.985], [8.606, 5.334, 20.596], [5.022, 7.972, 22.922], [2.953, 9.737, 19.667], [1.485, 0.218, 20.563], [6.82, 1.127, 21.019], [5.023, 9.445, 24.31], [8.534, 5.444, 22.726], [3.273, 0.24, 24.682], [8.52, 7.97, 22.924], [8.481, 4.995, 17.08], [10.463, 9.464, 20.425], [3.274, 1.31, 21.132], [6.769, 8.298, 24.738], [5.022, 2.723, 22.918], [6.774, 5.488, 24.681], [5.023, 4.195, 24.309], [1.509, 5.31, 20.554], [7.433, 5.906, 15.706], [10.276, 5.488, 24.685], [3.273, 5.49, 24.683], [3.274, 8.3, 24.736], [8.534, 0.192, 22.726], [1.525, 5.442, 22.726], [10.275, 0.238, 24.683], [6.255, 7.522, 15.468], [10.344, 4.095, 21.055], [8.523, 2.721, 22.923], [3.231, 6.785, 21.068], [8.087, 6.252, 18.762], [7.131, 3.391, 17.207], [1.522, 7.97, 22.925], [4.941, 6.39, 19.035], [3.498, 7.87, 19.326], [3.271, 6.86, 23.211], [6.77, 6.859, 23.212], [1.523, 9.445, 24.311], [7.923, 9.136, 19.574], [6.572, 3.997, 20.322], [7.342, 8.673, 14.102], [5.028, 0.196, 22.725], [10.275, 3.048, 24.733], [8.523, 9.444, 24.311], [6.771, 3.049, 24.734], [1.526, 2.72, 22.922], [1.525, 4.194, 24.31], [8.736, 0.039, 20.6], [3.275, 3.048, 24.735], [5.223, 8.879, 20.013], [4.958, 5.185, 20.663], [6.772, 1.611, 23.21], [10.177, 6.56, 20.973], [5.358, 1.424, 18.885], [8.526, 4.194, 24.31], [4.917, 0.333, 20.489], [8.713, 1.386, 19.012], [7.002, 2.536, 19.008], [10.274, 1.607, 23.209], [5.024, 5.445, 22.724], [1.239, 4.144, 18.875], [10.198, 6.257, 17.102], [0.527, 8.15, 13.178], [9.616, 3.958, 15.647], [3.003, 2.005, 17.566], [4.761, 8.934, 15.003], [7.252, 10.416, 13.28], [10.152, 2.271, 13.692], [3.271, 4.258, 20.588], [3.987, 3.352, 16.702], [9.966, 0.832, 16.352], [1.003, 0.068, 13.741], [8.857, 3.952, 18.967], [3.151, 9.298, 15.847], [1.035, 1.232, 18.904], [2.113, 5.227, 16.606], [4.739, 6.105, 15.294], [1.551, 2.276, 16.403], [10.382, 7.733, 18.352], [6.522, 8.142, 17.241], [5.819, 3.243, 14.983]]}, "structure_after_r2SCAN": {"cell_angstrom": [10.5, 10.5, 30.0], "elements": "O O O O O Si Si O Si Si Si Si O O O O O O Si O O O Si O Si Si O Si Si O O O O O O Si O O O O Si O O O O Si Si Si O O O Si Si Si O O O O O O O Si O O O Si O O Si Si O O Hf O O O Hf Hf O O O O Hf O O Hf O O Hf O Hf O O O Hf O O O O O Hf Hf O O O O O O O Hf O O O O O O O Hf Hf Hf Hf O O O O O Hf O O Hf Hf O O Hf Hf O O Hf Hf O Hf Hf O O O Ba O Te O Te O O O Ba O O Te O Ba O O Te O Ba", "tags": "00011101110100101100001110110011101000110001010010101100001001111000111112211211212111211122221112222112222221121112112221112222221211211211122111111111111111111111", "positions_angstrom": [[0.65, 7.372, 8.715], [7.923, 1.244, 8.944], [8.606, 9.774, 5.931], [5.03, 6.974, 12.742], [2.946, 0.318, 11.09], [7.614, 7.046, 10.072], [7.054, 9.508, 6.373], [6.303, 7.796, 10.581], [7.865, 2.85, 9.262], [4.897, 7.872, 11.379], [3.577, 5.791, 7.306], [0.895, 1.622, 12.915], [9.646, 9.429, 8.238], [1.666, 3.479, 5.379], [8.974, 7.926, 10.249], [0.365, 2.667, 7.477], [3.481, 4.912, 13.543], [0.826, 4.906, 13.589], [6.63, 6.561, 7.109], [2.725, 1.775, 7.0], [2.504, 6.864, 6.706], [7.392, 6.573, 8.553], [2.151, 4.363, 12.765], [0.546, 1.271, 11.353], [7.988, 4.336, 11.682], [6.426, 0.661, 8.681], [5.597, 0.403, 10.013], [9.984, 4.042, 13.997], [10.016, 9.482, 6.67], [9.395, 3.806, 5.606], [8.687, 3.322, 10.595], [6.515, 3.738, 12.1], [4.413, 2.245, 11.258], [0.58, 0.2, 6.487], [8.777, 4.562, 13.056], [1.262, 1.297, 7.49], [8.175, 3.65, 7.919], [7.003, 2.709, 5.68], [6.318, 3.196, 9.607], [3.652, 7.191, 10.558], [0.353, 3.848, 6.33], [1.536, 0.612, 8.919], [5.041, 6.431, 7.397], [5.626, 0.838, 12.753], [3.737, 4.37, 6.56], [4.604, 0.514, 11.337], [5.783, 1.675, 5.989], [3.136, 2.977, 5.995], [7.839, 5.761, 10.997], [4.432, 2.27, 5.262], [2.106, 2.752, 12.84], [7.929, 3.869, 6.332], [3.289, 5.632, 10.291], [1.476, 0.258, 10.486], [6.676, 9.743, 7.946], [6.801, 7.912, 6.204], [5.627, 1.62, 7.623], [6.175, 0.134, 5.547], [4.668, 9.373, 11.758], [0.434, 5.36, 6.947], [0.163, 8.031, 6.254], [10.25, 8.519, 9.439], [0.681, 9.3, 10.527], [2.125, 5.044, 11.281], [7.639, 1.184, 14.572], [0.928, 6.899, 7.16], [2.892, 5.455, 8.737], [7.207, 5.324, 6.222], [5.396, 3.431, 10.907], [3.938, 6.502, 13.868], [4.629, 4.81, 10.632], [2.59, 7.345, 14.043], [10.433, 3.314, 19.219], [1.586, 0.716, 22.36], [10.331, 8.822, 24.37], [6.912, 7.076, 20.691], [6.776, 8.174, 18.803], [3.334, 2.133, 22.844], [3.582, 8.794, 16.937], [10.346, 1.976, 20.794], [6.835, 0.763, 24.315], [4.066, 0.992, 15.841], [10.332, 7.381, 22.847], [0.512, 9.315, 16.537], [1.689, 7.424, 18.55], [8.671, 5.848, 20.258], [5.082, 8.496, 22.556], [3.026, 10.239, 19.368], [1.552, 0.747, 20.214], [6.879, 1.658, 20.645], [5.083, 9.969, 23.945], [8.594, 5.968, 22.361], [3.333, 0.764, 24.316], [8.58, 8.494, 22.559], [8.5, 5.405, 16.765], [10.536, 9.999, 20.019], [3.344, 1.841, 20.76], [6.829, 8.822, 24.373], [5.083, 3.247, 22.553], [6.834, 6.012, 24.316], [5.083, 4.719, 23.944], [1.564, 5.836, 20.204], [7.689, 6.311, 15.245], [10.336, 6.013, 24.32], [3.333, 6.014, 24.318], [3.334, 8.824, 24.371], [8.594, 0.716, 22.361], [1.585, 5.966, 22.361], [10.335, 0.762, 24.318], [6.382, 7.81, 15.135], [10.406, 4.609, 20.744], [8.584, 3.245, 22.558], [3.272, 7.312, 20.691], [8.2, 6.736, 18.394], [7.128, 3.869, 16.892], [1.582, 8.494, 22.56], [5.004, 6.902, 18.662], [3.579, 8.389, 18.947], [3.332, 7.384, 22.846], [6.831, 7.383, 22.847], [1.584, 9.969, 23.946], [7.985, 9.628, 19.212], [6.563, 4.489, 19.973], [7.586, 8.954, 13.813], [5.088, 0.72, 22.36], [10.335, 3.572, 24.368], [8.584, 9.968, 23.946], [6.832, 3.573, 24.369], [1.586, 3.244, 22.556], [1.586, 4.718, 23.945], [8.806, 0.525, 20.239], [3.336, 3.572, 24.37], [5.302, 9.376, 19.618], [4.995, 5.701, 20.296], [6.832, 2.135, 22.845], [10.238, 7.086, 20.582], [5.43, 1.837, 18.502], [8.587, 4.718, 23.945], [4.967, 0.814, 20.142], [8.771, 1.864, 18.66], [7.03, 3.001, 18.711], [10.335, 2.131, 22.844], [5.084, 5.969, 22.359], [1.209, 4.697, 18.544], [10.269, 6.72, 16.638], [0.209, 8.308, 13.964], [9.691, 4.184, 15.558], [3.12, 2.213, 17.177], [4.976, 9.248, 14.591], [7.408, 10.695, 13.046], [10.163, 2.489, 13.581], [3.307, 4.783, 20.213], [4.083, 3.711, 16.67], [9.995, 1.268, 16.172], [0.972, 0.296, 13.788], [8.846, 4.41, 18.688], [3.382, 9.743, 15.341], [1.1, 1.788, 18.562], [2.226, 5.492, 16.366], [4.827, 6.414, 15.206], [1.72, 2.64, 16.017], [10.46, 8.156, 17.905], [6.695, 8.534, 16.851], [5.75, 3.214, 14.795]]}, "run_times": ["melt and quench of 2 cells with the learned potential PET-MAD, 64 runs (164 atoms): 2,436 to 5,922 s each on 4 vCPUs (AMD EPYC, Intel Xeon).", "r²SCAN relaxation, 127 runs (164 atoms): 134 to 1,048 s each on 16 vCPUs (AMD EPYC, Intel Xeon).", "HSE06 single point, 4 runs (164 atoms): 400 to 877 s each on 16 vCPUs (AMD EPYC, Intel Xeon)."]}